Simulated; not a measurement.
{"formula": "ZrTeS4", "space_group": "Pmn2_1", "property": "refractive index and optical absorption", "method": {"name": "r²SCAN+rVV10 by independent particles, moved to HSE06's gap, without excitons, local fields, phonons or spin–orbit coupling", "program": "dft", "known_error": "In our tests on 54 crystals with direct gaps over 1.2 eV, it missed the refractive index measured below the gap by 3% on average, while Abbe numbers were about a quarter too high, and absorption near the edge was often only half the measured."}, "notes": ["Local fields would lower the index and the absorption most for light polarised perpendicular to its layers. In our tests on four layered semiconductors, that index less the one within the layers was 0.2 to 0.6 too high, so a large birefringence may be half the real one, and a small one many times too small or of the wrong sign. If p, d or f levels of Te form a band edge, spin–orbit coupling mixes them, which can shrink the spread between polarisations.", "The onsets share the error of HSE06's gap. In our tests on 150 semiconductors to which it gave 1 to 4 eV, HSE06 missed the measured gap by 0.3 eV on average, and was up to about 1 eV too narrow in ionic ones.", "Coordinates of k are in the reciprocal axes of the conventional cell.", "The remaining notes are on the crystal's structure and ground state.", "The gap in r²SCAN+rVV10 is typically 20 to 30% too narrow, by our tests."], "caution": "Some of these results are doubtful; see the notes after them.", "values": {"refractive_index_at_long_wavelengths": 3.41, "electronic_permittivity": 11.8, "refractive_index_at_589_nm": 4.56, "refractive_index_at_589_nm_by_polarisation": {"along a": 5.26, "along b": 5.19, "along c": 3.22}, "birefringence_at_long_wavelengths": 1.029, "birefringence_at_589_nm": 2.042, "abbe_number": null, "onset_of_direct_absorption_at_1_per_μm_eV": 1.7, "onset_above_band_gap_eV": 0.04, "onset_of_direct_absorption_at_10_per_μm_eV": 1.85, "direct_absorption_at_589_nm_per_μm": 18, "efficiency_of_an_ideal_solar_cell_0.5_μm_thick_by_direct_absorption_percent": 28.3}, "structure": {"cell": {"a": 3.726, "b": 6.572, "c": 11.794}, "sites": [["Zr", "2a", 0, 0.0858, 0], ["Te", "2a", 0, 0.4154, 0.5008], ["S", "2a", 0, 0.0768, 0.3793], ["S", "2a", 0, 0.4085, 0.8753], ["S", "2a", 0, 0.7638, 0.1257], ["S", "2a", 0, 0.75, 0.6214]], "relaxed_in": "r²SCAN+rVV10", "starting_structure": "a calculated one from the Open Quantum Materials Database"}, "ground_state": {"method": "r²SCAN+rVV10", "program": "dft", "energy_above_hull_meV_per_atom": 106, "magnetic_order": "none"}, "notes_on_the_results": {"notes": ["Every transition is moved up by 0.33 eV, which makes the least direct gap 1.65 eV, as in HSE06. That is also its band gap.", "The transition across r²SCAN+rVV10's least direct gap, at the zone-boundary point k = (0, 0.5, 0), is allowed: its Kane energy 2|p|²/m is 2.25 eV, as a mean over polarisations (0.00 along a, 6.8 along b and 0.00 along c).", "Some polarisation reaches 1 per μm at 1.65 eV, and at 2.05 eV all of them do, a spread of 0.40 eV. By axis, it is first reached at 1.94 eV along a, 1.65 eV along b and 2.05 eV along c.", "Up to 9 eV, the mean ε₂, smoothed by 0.1 eV, has peaks of 18 at 2.4 eV and 15 at 3.9 eV.", "Light of 589 nm lies above the direct gap, so the index there is the real part of a complex one, which we haven't tested and which can change fast with the wavelength. The mean index doesn't rise from 656 nm to 486, where it is 4.45 and 3.64, so it has no Abbe number.", "The mean indices, the absorption, its onsets and the efficiency are from n and k averaged over the three principal polarisations, whose permittivities are the eigenvalues of the complex tensor. The electronic permittivity is the mean of those eigenvalues in the static limit, and so needn't be the mean index squared. At 589 nm the three polarisations have indices of 3.22, 5.19 and 5.26, and coefficients 4πk/λ of 1.1, 44 and 9.3 per μm. Where the polarisations differ much, a real film or powder can be far from their mean, depending on its grains' size and orientation.", "Sunlight (AM1.5G) offers 24.0 mA/cm² above the band gap of 1.65 eV, of which a film 500 nm thick on a mirror, with no reflection at its front, absorbs 22.7. With only the radiative loss of a perfect absorber with that gap, a film's efficiency would be 28.3%.", "Spin–orbit coupling, which is left out, narrows the least direct gap by 0.11 eV, and may move the onsets by as much.", "The remaining notes are on the crystal's structure and ground state.", "The crystal's relaxation moved far from the starting structure."]}, "run_times": {"this_property": ["HSE06 single point with band energies (12 atoms, 56 k-points, bands at 7 k-points): 26 s on 16 vCPUs (AMD EPYC).", "r²SCAN+rVV10 single point with independent-particle optics (12 atoms, 60 k-points, 30-point k-mesh for the optics, 116 bands, k·p interpolation between the k-points): 55 s on 4 vCPUs (Intel Xeon).", "r²SCAN+rVV10 single point with independent-particle optics (12 atoms, 60 k-points, 1 k-point for the optics, 29 empty bands): 39 s on 4 vCPUs (Intel Xeon).", "Together these used 13 vCPU-minutes."]}}